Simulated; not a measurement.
{"material": "ZrO2 with Y on 6.25% of the cation sites and compensating vacancies on 1.56% of the O sites, with the dopants in quasi-random arrangement 3, stress-free", "wanted": "its permittivity, stiffness and piezoelectric constants", "series": ["ZrO2 with 2 Y on cation sites and 1 anion vacancy, in a cell of 32 formula units, stress-free: the dopants' arrangement changes", "ZrO2 with 2 X on cation sites and 1 anion vacancy, in a cell of 32 formula units, with the dopants in quasi-random arrangement 3, stress-free: the element X changes", "ZrO2 with 2n Y on cation sites and n anion vacancies, in a cell of 32 formula units, with the dopants in quasi-random arrangement 3, stress-free: the number n changes"], "method": "Plane-wave PAW DFT in our DFT code, at 0 K, in a neutral periodic cell of 32 formula units, Zr30Y2O63, with a smooth cutoff centred at 570 eV (510 in HSE06). Structures were searched with the learned potential PET-MAD, and relaxed on the forces of r²SCAN+rVV10. The cations are in one fixed quasi-random arrangement. Vacancies and guest anions are on the lowest sites that a search of each stress-free phase found. The search for the tetragonal phase leans against forms in which Hf and Zr lose their eighth bond, so such a form can lie lower. The cell's edges are relaxed and its angles held, but for the monoclinic one. Values in r²SCAN, PBEsol, LDA and HSE06 are each relaxed again in that functional, on its own lattice. Gaps are between the last filled and the first empty level on four k-points that include Γ, after a search for lower electronic states. Optical permittivities and Born charges are by perturbation theory, on k-points that our DFT code refines. The ions' harmonic response, the stiffness and the Berry phases are by finite differences on the k-point (¼, ¼, ¼), and in HSE06 on those four points.", "definitions": "Permittivities are relative and at fixed strain, stiffnesses are at fixed field, and piezoelectric constants are the proper ones. All are those of one domain, with no part from moving walls, hopping defects or a change of phase. Axes 1, 2 and 3 are x, y and z, which lie along or near each cell's a, b and c. In the polar phase a is the long axis, and c points along the polarisation as counted from the fluorite structure. The tetragonal phase has a cell like the fluorite's, and its fourfold axis is that of its largest shift, which is usually a. d33f is along c, with the plane across it clamped. A mean is a third of the trace. The effective polar frequency is that at which one vibration with all the Born charges' strength would give the ions' part of the permittivity. The shifts are means along axis 3, for a field or a strain along it, and linearity is tested only there. Coordinations are Hoppe's effective ones.", "known_errors": ["Mean errors of r²SCAN+rVV10 against measurements at room temperature, with marks that were set beforehand: monoclinic and polar fluorites' static permittivity, 17% on 4 values (mark 25%); bulk yttria-stabilised zirconia's static permittivity, 21% on 4 values (mark 20%) and 44% on 1 change with doping, which misses; doped tetragonal and cubic films' static permittivity, 41% on 6 values (mark 25%), which misses; yttria-stabilised zirconia's optical permittivity, 9% on 1 value (mark 10%).", "For HfO2 and its alloys alone, the sizes were off by these amounts: static permittivity −31 to +145% (8 values).", "For ZrO2 and its alloys alone, the sizes were off by these amounts: static permittivity −11 to +27% (6 values); optical permittivity +9% (1 value).", "Laboratories differ by up to about half on these permittivities. Stiffnesses, piezoelectric constants, strained films and uncompensated vacancies weren't checked against measurements.", "Against denser k-meshes, in one or two doped cells, the semilocal permittivities, stiffnesses and e33 moved by 0.2% at most, and the shears' e by under 2%, but the one k-point splits tetragonal HfO2's two equal principal values by up to 6%.", "In 16 polar cells VASP, along our DFT code's patterns of shifts, differed on average by 2.9% in the ions' part of ε33, 3.7% in e33 and 0.6% in C33.", "In 3 doped hafnias, the standard deviation between two or three quasi-random arrangements was 0 to 2% in the monoclinic phase's mean static permittivity, 1 to 5% in the polar one's, 18 to 39% in the tetragonal one's and 7 to 43% in e33.", "In 5 doped zirconias, the standard deviation between two or three quasi-random arrangements was 0 to 1% in the monoclinic phase's mean static permittivity, 1 to 10% in the polar one's, 2 to 7% in the tetragonal one's and 3 to 32% in e33."], "phases": {"polar orthorhombic (Pca2₁)": {"mean_static_permittivity": {"r²SCAN+rVV10": 25.3, "r²SCAN": 26.0, "PBEsol": 26.5, "LDA": 25.1, "HSE06": 25.0}, "static_permittivity_11_22_33": {"r²SCAN+rVV10": [21.1, 26.3, 28.6], "r²SCAN": [21.6, 27.3, 29.2], "PBEsol": [22.3, 28.1, 29.1], "LDA": [21.0, 26.2, 28.2], "HSE06": [20.8, 26.2, 28.1]}, "mean_optical_permittivity": {"r²SCAN+rVV10": 4.96, "r²SCAN": 4.94, "PBEsol": 5.41, "LDA": 5.39, "HSE06": 4.6}, "e33_C_per_m2": {"r²SCAN+rVV10": -1.32, "r²SCAN": -1.13, "PBEsol": -1.24, "LDA": -1.44, "HSE06": -1.03}, "e31_C_per_m2": {"r²SCAN+rVV10": -1.04, "r²SCAN": -1.32, "PBEsol": -0.97, "LDA": -0.46, "HSE06": -1.39}, "e32_C_per_m2": {"r²SCAN+rVV10": -1.63, "r²SCAN": -1.59, "PBEsol": -1.51, "LDA": -1.47, "HSE06": -1.49}, "e15_C_per_m2": {"r²SCAN+rVV10": -0.09, "r²SCAN": -0.15, "PBEsol": -0.11, "LDA": -0.01, "HSE06": -0.16}, "e24_C_per_m2": {"r²SCAN+rVV10": 0.78, "r²SCAN": 0.77, "PBEsol": 0.81, "LDA": 0.85, "HSE06": 0.69}, "d33_pm_per_V": {"r²SCAN+rVV10": -2.1, "r²SCAN": -1.3, "PBEsol": -2.0, "LDA": -3.1, "HSE06": -1.0}, "d31_pm_per_V": {"r²SCAN+rVV10": -0.9, "r²SCAN": -2.2, "PBEsol": -0.8, "LDA": 1.3, "HSE06": -2.7}, "d32_pm_per_V": {"r²SCAN+rVV10": -3.3, "r²SCAN": -3.0, "PBEsol": -3.1, "LDA": -3.3, "HSE06": -2.5}, "d15_pm_per_V": {"r²SCAN+rVV10": -1.2, "r²SCAN": -2.0, "PBEsol": -1.4, "LDA": -0.1, "HSE06": -2.3}, "d24_pm_per_V": {"r²SCAN+rVV10": 10.0, "r²SCAN": 10.1, "PBEsol": 11.2, "LDA": 11.3, "HSE06": 8.7}, "d33f_pm_per_V": {"r²SCAN+rVV10": -3.48, "r²SCAN": -2.97, "PBEsol": -3.39, "LDA": -3.79, "HSE06": -2.61}, "C11_C22_C33_GPa": {"r²SCAN+rVV10": [359, 378, 378], "r²SCAN": [341, 376, 380], "PBEsol": [349, 365, 366], "LDA": [377, 385, 381], "HSE06": [340, 390, 395]}, "C23_C13_C12_GPa": {"r²SCAN+rVV10": [131, 116, 147], "r²SCAN": [130, 108, 137], "PBEsol": [129, 116, 145], "LDA": [138, 133, 164], "HSE06": [133, 105, 135]}, "C44_C55_C66_GPa": {"r²SCAN+rVV10": [78, 77, 111], "r²SCAN": [76, 72, 107], "PBEsol": [73, 73, 106], "LDA": [76, 80, 114], "HSE06": [80, 71, 108]}, "Hill_bulk_and_shear_moduli_GPa": {"r²SCAN+rVV10": [211, 99], "r²SCAN": [205, 97], "PBEsol": [207, 94], "LDA": [224, 99], "HSE06": [207, 99]}, "gap_eV": {"r²SCAN+rVV10": 3.93, "r²SCAN": 3.99, "PBEsol": 3.51, "LDA": 3.49, "HSE06": 5.11}, "lattice_constants_A": {"r²SCAN+rVV10": [5.275, 5.084, 5.117], "r²SCAN": [5.29, 5.095, 5.13], "PBEsol": [5.26, 5.073, 5.104], "LDA": [5.215, 5.039, 5.065], "HSE06": [5.272, 5.081, 5.115]}, "what_explains_them_in_r²SCAN+rVV10": {"volume_per_cation_site_A3": 34.3, "density_g_per_cm3": 5.934, "by_element": {"Y": {"coordination": 6.9, "bond_A": 2.286, "bader_charge_e": 2.26, "mean_born_charge_e": 4.01, "shift_against_O_pm_per_MV_per_cm": 1.1, "shift_against_O_pm_per_percent_of_strain": -1.29}, "Zr": {"coordination": 6.6, "bond_A": 2.143, "bader_charge_e": 2.69, "mean_born_charge_e": 5.33, "shift_against_O_pm_per_MV_per_cm": 1.01, "shift_against_O_pm_per_percent_of_strain": -1.01}, "O": {"coordination": 3.4, "bond_A": 2.148, "bader_charge_e": -1.35, "mean_born_charge_e": -2.67}}, "largest_shear_stress_that_the_held_shape_leaves_GPa": 0.7, "anions'_mean_polar_shift_A": 0.263, "vacancies'_and_guest_anions'_sites": [{"what": "anion vacancy", "bonded_sites": ["Zr", "Zr", "Zr"], "nearest_dopant_A": 3.5}], "effective_polar_frequency_per_cm": 297, "ions'_part_of_the_permittivity_33": {"linear": 23.7, "between fields of ±1 MV/cm": 23.7}, "with_the_ions_clamped": {"e33_C_per_m2": 0.6, "C33_GPa": 419}, "ions'_part_of_e33_C_per_m2": {"linear": -1.92, "between strains of ±0.5%": -1.92}}}, "tetragonal (P4₂/nmc)": {"mean_static_permittivity": {"r²SCAN+rVV10": 40.8, "r²SCAN": 46.6, "PBEsol": 43.3, "LDA": 35.7, "HSE06": 43.4}, "static_permittivity's_principal_values": {"r²SCAN+rVV10": [20.8, 50.3, 51.4], "r²SCAN": [20.6, 57.8, 61.3], "PBEsol": [22.6, 52.7, 54.7], "LDA": [23.5, 40.2, 43.4], "HSE06": [20.9, 53.5, 55.8]}, "mean_optical_permittivity": {"r²SCAN+rVV10": 5.04, "r²SCAN": 5.01, "PBEsol": 5.5, "LDA": 5.51, "HSE06": 4.67}, "Hill_bulk_and_shear_moduli_GPa": {"r²SCAN+rVV10": [193, 78]}, "gap_eV": {"r²SCAN+rVV10": 4.53, "r²SCAN": 4.55, "PBEsol": 3.96, "LDA": 3.91, "HSE06": 5.69}, "lattice_constants_A": {"r²SCAN+rVV10": [5.181, 5.103, 5.097], "r²SCAN": [5.206, 5.114, 5.108], "PBEsol": [5.159, 5.09, 5.084], "LDA": [5.095, 5.053, 5.045], "HSE06": [5.18, 5.096, 5.09]}, "share_of_Hf_and_Zr_with_eight_bonds_of_those_that_vacancies_allow": {"r²SCAN+rVV10": 0.99, "r²SCAN": 0.99, "PBEsol": 0.99, "LDA": 0.99, "HSE06": 0.99}, "what_explains_them_in_r²SCAN+rVV10": {"volume_per_cation_site_A3": 33.69, "density_g_per_cm3": 6.041, "by_element": {"Y": {"coordination": 7.7, "bond_A": 2.314, "bader_charge_e": 2.26, "mean_born_charge_e": 3.99, "shift_against_O_pm_per_MV_per_cm": 1.5}, "Zr": {"coordination": 6.8, "bond_A": 2.159, "bader_charge_e": 2.7, "mean_born_charge_e": 5.42, "shift_against_O_pm_per_MV_per_cm": 1.81}, "O": {"coordination": 3.4, "bond_A": 2.167, "bader_charge_e": -1.36, "mean_born_charge_e": -2.71}}, "largest_shear_stress_that_the_held_shape_leaves_GPa": 0.4, "anions'_mean_tetragonal_shift_along_a_b_c_A": [0.22, 0.05, 0.0], "vacancies'_and_guest_anions'_sites": [{"what": "anion vacancy", "bonded_sites": ["Zr", "Zr", "Zr", "Zr"], "nearest_dopant_A": 4.0}], "effective_polar_frequency_per_cm": 227, "ions'_part_of_the_permittivity_33": {"linear": 45.9, "between fields of ±1 MV/cm": 45.9}}}, "monoclinic (P2₁/c)": {"mean_static_permittivity": {"r²SCAN+rVV10": 19.4, "r²SCAN": 19.8, "PBEsol": 20.3, "LDA": 19.1, "HSE06": 19.0}, "static_permittivity's_principal_values": {"r²SCAN+rVV10": [16.1, 20.2, 21.7], "r²SCAN": [16.6, 20.6, 22.1], "PBEsol": [16.9, 21.1, 22.8], "LDA": [15.9, 19.8, 21.5], "HSE06": [16.3, 19.7, 21.1]}, "mean_optical_permittivity": {"r²SCAN+rVV10": 4.79, "r²SCAN": 4.76, "PBEsol": 5.2, "LDA": 5.19, "HSE06": 4.43}, "Hill_bulk_and_shear_moduli_GPa": {"r²SCAN+rVV10": [171, 88]}, "gap_eV": {"r²SCAN+rVV10": 3.89, "r²SCAN": 3.92, "PBEsol": 3.45, "LDA": 3.42, "HSE06": 5.05}, "lattice_constants_A": {"r²SCAN+rVV10": [5.316, 5.161, 5.237], "r²SCAN": [5.347, 5.183, 5.236], "PBEsol": [5.314, 5.158, 5.221], "LDA": [5.259, 5.114, 5.19], "HSE06": [5.339, 5.179, 5.21]}, "what_explains_them_in_r²SCAN+rVV10": {"angles_deg": [90.0, 90.0, 99.2], "volume_per_cation_site_A3": 35.46, "density_g_per_cm3": 5.739, "by_element": {"Y": {"coordination": 6.8, "bond_A": 2.268, "bader_charge_e": 2.24, "mean_born_charge_e": 3.98, "shift_against_O_pm_per_MV_per_cm": 0.52}, "Zr": {"coordination": 6.6, "bond_A": 2.139, "bader_charge_e": 2.68, "mean_born_charge_e": 5.26, "shift_against_O_pm_per_MV_per_cm": 0.57}, "O": {"coordination": 3.4, "bond_A": 2.145, "bader_charge_e": -1.35, "mean_born_charge_e": -2.63}}, "largest_shear_stress_that_the_held_shape_leaves_GPa": 0.8, "vacancies'_and_guest_anions'_sites": [{"what": "anion vacancy", "bonded_sites": ["Zr", "Zr", "Zr"], "nearest_dopant_A": 4.0}], "effective_polar_frequency_per_cm": 345, "ions'_part_of_the_permittivity_33": {"linear": 15.3, "between fields of ±1 MV/cm": 15.3}}}}, "changes": {"from": "ZrO2 with Y on 6.25% of the cation sites and compensating vacancies on 1.56% of the O sites, stress-free", "the polar phase's mean static permittivity": {"r²SCAN+rVV10": 0.0, "r²SCAN": 0.0, "PBEsol": 0.0, "LDA": 0.1, "HSE06": 0.0, "methods_agree_on_the_sign": "too close to tell"}, "the polar phase's e33, in C/m²": {"r²SCAN+rVV10": 0.2, "r²SCAN": 0.18, "PBEsol": 0.15, "LDA": 0.19, "HSE06": 0.17, "methods_agree_on_the_sign": "yes"}, "the polar phase's d33 with its plane clamped, in pm/V": {"r²SCAN+rVV10": 0.64, "r²SCAN": 0.55, "PBEsol": 0.51, "LDA": 0.61, "HSE06": 0.48, "methods_agree_on_the_sign": "yes"}, "the tetragonal phase's mean static permittivity": {"r²SCAN+rVV10": -0.1, "r²SCAN": 0.0, "PBEsol": 0.0, "LDA": 0.0, "HSE06": 0.0, "methods_agree_on_the_sign": "too close to tell"}, "the monoclinic phase's mean static permittivity": {"r²SCAN+rVV10": 0.1, "r²SCAN": 0.1, "PBEsol": 0.1, "LDA": 0.1, "HSE06": 0.0, "methods_agree_on_the_sign": "too close to tell"}}, "r²SCAN+rVV10_structure_of_the_polar_phase": {"cell_A": [[10.55, 0.0, 0.0], [0.0, 10.168, 0.0], [0.0, 0.0, 10.233]], "fractional_positions": {"Y": "0.9864 0.9942 0.9982; 0.7405 0.7580 0.4905", "Zr": "0.9934 0.9864 0.5157; 0.0166 0.7562 0.7535; 0.0127 0.7647 0.2488; 0.9850 0.4973 0.9953; 0.9829 0.4909 0.5049; 0.0145 0.2573 0.7529; 0.0256 0.2802 0.2407; 0.7626 0.9893 0.7471; 0.7457 0.9886 0.2385; 0.7338 0.7554 0.9971; 0.7647 0.4896 0.7491; 0.7659 0.4926 0.2482; 0.7351 0.2594 0.0019; 0.7352 0.2568 0.5022; 0.4827 0.9907 0.9983; 0.4839 0.9895 0.5018; 0.5171 0.7562 0.7476; 0.5106 0.7553 0.2461; 0.4838 0.4914 0.9978; 0.4855 0.4896 0.5044; 0.5154 0.2565 0.7511; 0.5161 0.2592 0.2524; 0.2661 0.9888 0.7532; 0.2637 0.9921 0.2531; 0.2346 0.7583 0.0019; 0.2351 0.7547 0.4997; 0.2648 0.4899 0.7507; 0.2698 0.4961 0.2544; 0.2363 0.2581 0.0007; 0.2339 0.2569 0.5023", "O": "0.8617 0.8526 0.8697; 0.8910 0.8569 0.6262; 0.8748 0.9044 0.3657; 0.8715 0.8493 0.1266; 0.9326 0.5888 0.8198; 0.8194 0.5785 0.5745; 0.9256 0.6027 0.3309; 0.8142 0.5878 0.0661; 0.8645 0.3552 0.8754; 0.8849 0.3500 0.6253; 0.8727 0.3492 0.3718; 0.8877 0.3663 0.1227; 0.9261 0.0929 0.8109; 0.8211 0.0900 0.5633; 0.8258 0.1083 0.0987; 0.6146 0.8918 0.8722; 0.6298 0.8977 0.6235; 0.6057 0.8944 0.3662; 0.6274 0.8906 0.1169; 0.6820 0.6555 0.8187; 0.5649 0.6538 0.5731; 0.6806 0.6610 0.3002; 0.5622 0.6591 0.0641; 0.6140 0.3900 0.8763; 0.6333 0.3894 0.6272; 0.6183 0.3952 0.3756; 0.6355 0.3914 0.1254; 0.6804 0.1541 0.8291; 0.5685 0.1571 0.5740; 0.6857 0.1578 0.3265; 0.5717 0.1521 0.0798; 0.3667 0.8542 0.8751; 0.3831 0.8538 0.6241; 0.3618 0.8570 0.3740; 0.3822 0.8585 0.1243; 0.4314 0.5889 0.8196; 0.3150 0.5868 0.5702; 0.4331 0.5909 0.3257; 0.3175 0.5920 0.0745; 0.3651 0.3555 0.8739; 0.3838 0.3532 0.6255; 0.3655 0.3536 0.3750; 0.3862 0.3565 0.1254; 0.4303 0.0911 0.8238; 0.3167 0.0902 0.5735; 0.4256 0.0964 0.3250; 0.3181 0.0921 0.0751; 0.1220 0.8860 0.8719; 0.1371 0.8899 0.6269; 0.1142 0.8919 0.3798; 0.1368 0.8908 0.1309; 0.1811 0.6517 0.8269; 0.0681 0.6570 0.5743; 0.1811 0.6607 0.3198; 0.0630 0.6635 0.0716; 0.1159 0.3909 0.8765; 0.1341 0.3907 0.6254; 0.1214 0.3997 0.3747; 0.1365 0.4032 0.1264; 0.1796 0.1529 0.8286; 0.0693 0.1577 0.5771; 0.1562 0.1489 0.3315; 0.0749 0.1711 0.0810"}}, "run_times": ["one phase's search with PET-MAD, and its r²SCAN+rVV10 relaxations in our DFT code, 3 runs (95 atoms): 647 to 761 s each on 4 vCPUs (AMD EPYC).", "one phase's search with PET-MAD, and its r²SCAN+rVV10 relaxations in our DFT code, 3 runs (95 atoms): 1,177 to 1,658 s each on 8 vCPUs (AMD EPYC).", "r²SCAN+rVV10 relaxations and responses to fields and strains, for 3 phases, in our DFT code (95 atoms): 4,117 s on 16 vCPUs (AMD EPYC).", "the phases relaxed again in r²SCAN, in our DFT code, with steps from PET-MAD (95 atoms): 169 s on 8 vCPUs (AMD EPYC).", "r²SCAN relaxations and responses to fields and strains, for 3 phases, in our DFT code (95 atoms): 1,452 s on 16 vCPUs (AMD EPYC).", "the phases relaxed again in PBEsol, in our DFT code, with steps from PET-MAD (95 atoms): 149 s on 8 vCPUs (AMD EPYC).", "PBEsol relaxations and responses to fields and strains, for 3 phases, in our DFT code (95 atoms): 956 s on 16 vCPUs (AMD EPYC).", "the phases relaxed again in LDA, in our DFT code, with steps from PET-MAD (95 atoms): 182 s on 8 vCPUs (AMD EPYC).", "LDA relaxations and responses to fields and strains, for 3 phases, in our DFT code (95 atoms): 1,204 s on 16 vCPUs (AMD EPYC).", "HSE06 relaxations and responses to fields and strains, for 3 phases, in our DFT code (95 atoms): 295 s on one H200."]}